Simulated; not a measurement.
{"formula": "NaPbB5O9", "space_group": "P2_1/c", "property": "relaxed structure and formation energy", "method": {"name": "r²SCAN", "program": "dft", "known_error": "On oxides and halides in our tests, it missed measured formation enthalpies by 0.07 eV per atom and volumes by 1% on average. Its competing phases and elements may have used any of our builds. Put on one zero, their energies agreed within 0.13 meV per atom in nine of ten, but about one magnetic run in fifty ended in another state."}, "notes": ["A learned potential took the relaxation's first steps, and DFT finished it. No distortion of lower symmetry was looked for, except any that an order of spins or orbitals brings, so the crystal may be unstable against one.", "The values with spin–orbit coupling rest on a further run, with no atom moved. All the others leave it out. In our tests on four compounds of Pb, formation energies lay 0.12 eV per atom below measured enthalpies on average without the coupling, and 0.03 below with it.", "The hull is built from a list of measured and predicted phases of these elements, in the same method. Most of those were relaxed by a learned potential and then loosely by DFT, which in a few left the potential's cell as it was.", "Without spin–orbit coupling, which lowers free atoms of Tl, Pb, Bi and Po, the cohesive energy is too high.", "A label such as B1 counts that element's sites, in the structure's order.", "The formation energy is relative to bcc Na, fcc Pb, α-rhombohedral B and O₂ molecules.", "Our list of phases has no other structure of this formula, so none was compared.", "The gap in r²SCAN is typically 20 to 30% too narrow, by our tests.", "With spin–orbit coupling a gap in r²SCAN is usually too narrow, so it needn't be nearer the real one than the gap without."], "caution": "Some of these results are doubtful; see the notes after them.", "structure": {"cell": {"a": 6.525, "b": 13.067, "c": 8.594, "beta": 104.74}, "sites": [["Na", "4e", 0.0351, 0.0886, 0.3704], ["Pb", "4e", 0.4107, 0.7112, 0.4442], ["B", "4e", 0.0449, 0.1516, 0.8535], ["B", "4e", 0.0806, 0.2455, 0.1178], ["B", "4e", 0.2934, 0.5516, 0.7538], ["B", "4e", 0.3349, 0.1129, 0.7257], ["B", "4e", 0.4105, 0.562, 0.1314], ["O", "4e", 0.0044, 0.6733, 0.4933], ["O", "4e", 0.0107, 0.7436, 0.7556], ["O", "4e", 0.0828, 0.5636, 0.7211], ["O", "4e", 0.2463, 0.1934, 0.6024], ["O", "4e", 0.267, 0.1287, 0.8706], ["O", "4e", 0.2722, 0.0139, 0.6492], ["O", "4e", 0.3334, 0.6526, 0.0731], ["O", "4e", 0.3715, 0.0426, 0.3181], ["O", "4e", 0.4309, 0.6264, 0.7312]], "relaxed_in": "r²SCAN", "before_relaxation": {"source": "a measured one from the Crystallography Open Database", "space_group": "P2_1/c", "cell": {"a": 6.532, "b": 13.023, "c": 8.584, "beta": 104.97}, "sites": [["Na", "4e", 0.034, 0.0884, 0.368], ["Pb", "4e", 0.4092, 0.7116, 0.4423], ["B", "4e", 0.0475, 0.1508, 0.8564], ["B", "4e", 0.0829, 0.2463, 0.1212], ["B", "4e", 0.2912, 0.5515, 0.7503], ["B", "4e", 0.3363, 0.1118, 0.7285], ["B", "4e", 0.4128, 0.5634, 0.1319], ["O", "4e", 0.0021, 0.6732, 0.4899], ["O", "4e", 0.0088, 0.7431, 0.753], ["O", "4e", 0.0804, 0.5629, 0.7174], ["O", "4e", 0.2479, 0.1919, 0.6052], ["O", "4e", 0.2702, 0.1274, 0.8751], ["O", "4e", 0.2742, 0.0119, 0.653], ["O", "4e", 0.337, 0.6536, 0.071], ["O", "4e", 0.3697, 0.0428, 0.3176], ["O", "4e", 0.428, 0.6254, 0.726]]}}, "values": {"formation_energy_eV_per_atom": -2.446, "energy_above_hull_meV_per_atom": 0, "cohesive_energy_eV_per_atom": 6.22, "band_gap_eV": 5.08, "gap_is_direct": false, "least_direct_gap_eV": 5.09, "density_g_per_cm3": 4.01, "volume_Å3_per_atom": 11.07, "magnetic_order": "none", "formation_energy_with_spin_orbit_eV_per_atom": -2.425, "band_gap_with_spin_orbit_eV": 4.65, "least_direct_gap_with_spin_orbit_eV": 4.68, "dimensions_of_bonding": 3, "is_polar": false, "nearest_neighbours_Å": {"B–O": 1.33, "Pb–O": 2.22, "Na–O": 2.38}, "neighbours": {"Na": "7 O at 2.38 to 2.70 Å", "Pb": "7 O (1 at 2.22 and 6 at 2.53 to 2.83 Å) [1 more O at 3.19 Å]", "B1 and B4": "4 O at 1.44 to 1.51 Å", "B2, B3 and B5": "3 O at 1.33 to 1.40 Å", "O1 and O5": "2 B at 1.36 to 1.46 Å (118 to 129° apart) and 1 Pb at 2.53 to 2.83 Å", "O2 and O4": "2 B at 1.37 to 1.51 Å (119 to 121° apart), 1 Na at 2.43 to 2.52 Å and 1 Pb at 2.68 to 2.76 Å", "O3 and O8": "2 B at 1.34 to 1.47 Å (122 to 128° apart) and 1 Na at 2.43 Å", "O6": "2 B at 1.38 and 1.46 Å (125° apart) and 2 Na at 2.38 and 2.68 Å", "O7": "1 B at 1.33 Å, 1 Pb at 2.22 Å (B–O–Pb 142°) and 1 Na at 2.70 Å", "O9": "2 B at 1.37 and 1.49 Å (123° apart) and 2 Pb at 2.68 and 2.83 Å"}, "shortest_distances_of_other_pairs_Å": {"Na–B": 2.84, "Pb–B": 3.14, "Na–Na": 3.32, "Na–Pb": 3.79}, "lowest_mixture_of_other_formulas": [{"formula": "Na3B7O12", "space_group": "P-1", "share_of_atoms": 0.458, "formation_energy_eV_per_atom": -2.548, "structure_is_from": "the Materials Project"}, {"formula": "PbB4O7", "space_group": "Pmn2_1", "share_of_atoms": 0.417, "formation_energy_eV_per_atom": -2.424, "structure_is_from": "the Materials Project"}, {"formula": "Pb2B2O5", "space_group": "P1", "share_of_atoms": 0.125, "formation_energy_eV_per_atom": -2.056, "structure_is_from": "the Materials Project"}], "energy_above_that_mixture_meV_per_atom": -11}, "measured": ["Measured at an unlisted temperature: a = 6.532 Å, b = 13.023 Å, c = 8.584 Å and β = 104.97° (Zhang et al., Journal of Solid State Chemistry, 2011; COD 1563284). The relaxed volume is 0.5% larger. In the measured cell, the relaxed fractional coordinates put every atom within 0.05 Å of its measured place.", "Measured: volume 11.02 Å³/atom (296 K, diffraction)."], "notes_on_the_results": {"notes": ["Through its 7 O, Na shares edges with 1 Na and 3 B, and corners with 3 Pb and 7 B. Through its 7 O, Pb shares edges with 3 B, and corners with 3 Na, 2 Pb and 7 B. Through its 3 to 4 O, each B shares edges with 0 to 1 Na and 0 to 2 Pb, and corners with 0 to 2 Na, 0 to 3 Pb and 2 to 4 B (B–O–B 118 to 129°).", "The relaxed crystal is itself among the listed phases, one from the Materials Project, and the Materials Project or the COD lists a sample in its space group.", "No moments survive from a start with parallel spins.", "The band gap is indirect, from a point near k = (0, 0, 0.33) to Γ. At their nearest, the two edges' k-points lie 0.25 Å⁻¹ apart. The least direct gap lies at Γ. Here k is in the reciprocal axes of the conventional cell.", "Its band edges weren't searched for again with spin–orbit coupling, so its gap with that may be too wide."]}, "run_times": {"relaxation_and_ground_state": ["The learned potential PET-MAD, first guess at the structure, which DFT may not use (64 atoms): 26 s on 4 vCPUs (AMD EPYC).", "r²SCAN single point, 3 runs (64 atoms): from 10 s (12 k-points) to 17 s (48 k-points) on 16 vCPUs (AMD EPYC), summing to 44 s.", "r²SCAN relaxation (64 atoms, 20 k-points, 7 steps): 25 s on 16 vCPUs (AMD EPYC).", "r²SCAN single point with band energies, 3 runs (64 atoms, 20 k-points): from 15 s (bands at 10 k-points) to 31 s (bands at 69 k-points) on 16 vCPUs (AMD EPYC), summing to 66 s.", "r²SCAN+SOC single point with band energies (64 atoms, 12 k-points, bands at 14 k-points): 38 s on 16 vCPUs (AMD EPYC).", "Together these used 48 vCPU-minutes."]}}